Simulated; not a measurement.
{"subject": "A step of wet etching: the Si–O bond of Si(CH₃)₃–OSiH₃, attacked in water by water, helped by F⁻, with 3 further water molecules", "context": "The cluster is a free molecule that stands for one site of a low-k organosilicate, with no lattice to hold it. The etchant is met in ammonium fluoride. Clusters and etchants are crossed systematically, so this needn't be a workable etch, and one step's rate isn't a film's etch rate.", "cluster_smiles": "C[Si:1](C)(C)[O:2][SiH3]", "etchant_smiles": "[OH2:3].[F-]", "numbered_atoms": "1 is the centre, 2 leaves it, and 3 or an atom like it attacks. Protons on N, O, S and halogens are free to move, so the names are of the starting forms.", "total_charge": -1, "method": {"search": "A learned potential (OrbMol-v2), with a correction for the solvent that we fitted to DFT, searched at random for the complexes, intermediates and saddles, with protons passing directly or by way of the other molecules. It kept only paths on which the named etchant breaks the named bond, though a water may bind the centre too, and which leave the cluster's other bonds whole. So an attack by another of the molecules, on another bond or on a capping group may be faster. Most of that search ran on a quicker network that we taught to copy the potential, which then refined the lowest. All structures are closed shells, so no path by way of radicals, or of the solid's own electrons and holes, was searched.", "structures_and_vibrations": "B3LYP-D4 in PySCF, in a C-PCM continuum of water with SMD's radii (but at least 2 Å for metals), then converged the lowest candidates, followed each saddle downhill to both its ends by relaxations in short steps, and gave the vibrations, by differences of its forces. Its basis is def2-SVP on H to F, and def2-TZVP on heavier atoms without the main groups' f functions, with diffuse functions on N, chalcogens and halogens. Every structure, vibration and energy here is from DFT or beyond. ", "energies": "Final energies are single points by PySCF, in the def2-TZVPD basis with density fitting, in SMD's continuum of water at 25 °C, with SMD18's radii for Br and I and at least 2 Å for each metal. Elements past Kr have def2's scalar-relativistic core potentials, and there is no other relativity, no spin–orbit coupling and no counterpoise correction. The second continuum is C-PCM, with 1.2 times the van der Waals radii (1.32 Å for H, and at least 2.4 Å for metals) and no surface tensions. The values in a vacuum are on the same structures. There most ions with two or more negative charges don't bind their last electrons, which only the basis holds in. CCSD(T) is a composite estimate of its basis limit in a vacuum, with ωB97M-V's solvation energy added: Hartree–Fock in quadruple zeta, MP2's correlation extrapolated from triple and quadruple zeta (both by PySCF), and Psi4's DLPNO-CCSD(T) less its local MP2 in triple zeta, with its normal cut-offs, but for a tight one on pairs and looser ones on triples. The bases are jun-cc-pV(n+d)Z for H, B to F and Al to Cl, cc-pwCVnZ for the d block, and aug-cc-pwCVnZ less its highest diffuse shell for the heavier p block, with core potentials from Cu on. The d block's outer cores and the heavier p block's d shells are correlated, and other cores are frozen. On 14 small reactions of ours, the local approximation was 0.014 eV (0.6% of their mean size) from canonical CCSD(T) on average, and at most 0.04 eV (3%), and bound every complex a little too weakly.", "charges_and_bond_orders": "Charges, Wiberg's bond orders (both in intrinsic atomic orbitals) and frontier levels are ωB97M-V's in SMD. Atoms are numbered by their lines in that point's own structure, and angles are in degrees.", "free_energies": "A free energy adds to each method's energy the zero-point and thermal terms of a rigid rotor and harmonic oscillator, with Grimme's free-rotor entropy for soft modes, at 1 mol/L. Each state is the lowest arrangement that was found for it, with no symmetry number or entropy of conformers, so values are for one bond. Changes of conformer and of hydrogen bonds, the moves of protons away from an intermediate's centre or within the reactants' and products' complexes, and a metal's uptake of water are all taken to be fast.", "barriers_and_rates": "The barrier is the largest rise in free energy along the path, from the separate reactants, their complex, or any intermediate that is reached before that rise's top. B3LYP-D4, with estimated thermal terms, judges which minima off the path are so reached. But where such a minimum seemed deep enough to raise the barrier, and its way in lay within about 30 kJ/mol of that top, ωB97M-V at 25 °C settles it for all methods. Every method's barrier is along the path that is lowest by ωB97M-V, which needn't be its own lowest. Rates are Eyring's, with no tunnelling or recrossing. The continuum is that of pure water at 25 °C at every temperature, which is a rough stand-in for a hot or concentrated bath, and its own entropy is counted in the energy. Bringing molecules together costs a gas's entropy here, so a barrier from the separate reactants probably grows too fast with temperature, by roughly 15 kJ/mol in 100 K, and these rates give no reliable activation energy."}, "known_errors": "These calculations missed their check against measurements, in every method. On 31 measured rates of molecules in water, ωB97M-V's barriers are 13 kJ/mol (17%) off on average, which is over a hundredfold in rate. It orders 49 of 53 clearly different pairs of molecules' rates rightly, but its differences are about as far off as the measured ones are large. Against 19 etch rates of Si, Ge and their compounds, each taken as one site's barrier, it's 27 kJ/mol (30%) off, and orders only 16 of 21 clear pairs rightly, so it doesn't predict selectivities. Its 22 activation energies are 30 kJ/mol (51%) too low on average. No molecule tested an oxidation, fluoride's attack on Si, or any bond of Si or Ge but Si–O, and nothing tested HfO₂, ZrO₂, a low-k film or any III–V compound but AlN. For Si–O bonds, ωB97M-V's barriers are 13 kJ/mol (19%) too high on average for four methylsiloxanes with H₃O⁺ and OH⁻, but 30 (30%) too low against six etch rates of silica. Water's own path also runs in such a bath, so a barrier above water's doesn't mean that this etchant slows the step. In our own tests, three new searches in place of the one, with an earlier and less thorough way of following them up, moved 102 barriers by 4 kJ/mol (6%) on average, 13 of them by over 10, and by at most 26. Converging and vibrating the structures again in a triple-zeta basis on every atom moved 21 smaller cases' barriers by 1.2 kJ/mol (1.4%) on average, and by at most 4. The forces leave out the grid's response. Adding it, on a finer grid, moved 34 structures' free energies by 0.3 kJ/mol on average (0.4% of a typical barrier), and by at most 3.", "separate_reactants": {"about": "The zero of every level is the cluster alone at 1 mol/L, and the etchant together with its waters at 1 mol/L, each in the continuum. The etchant's waters are arranged as in a further search, for forms with fewer hydrogen bonds, whose softer vibrations lower the free energy. ", "cluster": {"centre": "Si2", "centre's_charge": 1.59, "centre's_neighbours": [{"atoms": "Si2–O5", "group": "O(Si), which leaves", "length_ang": 1.673, "bond_order": 0.7, "charge": -1.01, "hydrogen_bonds_accepted": 0}, {"atoms": "Si2–C1", "group": "CH₃", "length_ang": 1.865, "bond_order": 0.82, "charge": -0.92, "angle_from_the_leaving_atom": 108}, {"atoms": "Si2–C3", "group": "CH₃", "length_ang": 1.862, "bond_order": 0.84, "charge": -0.91, "angle_from_the_leaving_atom": 107}, {"atoms": "Si2–C4", "group": "CH₃", "length_ang": 1.865, "bond_order": 0.82, "charge": -0.92, "angle_from_the_leaving_atom": 108}], "highest_filled_eV": -10.222, "lowest_empty_eV": 1.002}, "etchant_with_its_waters": {"molecules": "F⁻ + 4 H₂O", "highest_filled_eV": -11.175, "imaginary_modes_counted_as_real_per_cm": ["52i", "10i"]}}, "mechanism": "direct: no adduct of the new group was found to lie on the path", "lowest_path_found": [{"point": "the reactants' complex", "molecules": "Si₂C₃H₁₂O + F⁻ + 4 H₂O", "free_energy_at_25_C_kJ_per_mol": {"ωB97M-V": 50.2, "PBE0-D3(BJ)": 48.8, "r²SCAN-D4": 45.3, "LC-ωPBE-D3(BJ)": 53.6, "ωB97M-V in C-PCM": 51.8}, "energy_without_thermal_terms_by_ωB97M-V_kJ_per_mol": -29.8, "centre": "Si2", "centre's_charge": 1.57, "centre's_neighbours": [{"atoms": "Si2–O5", "group": "O(Si), which leaves", "length_ang": 1.695, "bond_order": 0.67, "charge": -0.99, "hydrogen_bonds_accepted": 2}, {"atoms": "Si2–C1", "group": "CH₃", "length_ang": 1.858, "bond_order": 0.85, "charge": -0.9, "angle_from_the_leaving_atom": 107}, {"atoms": "Si2–C3", "group": "CH₃", "length_ang": 1.861, "bond_order": 0.84, "charge": -0.91, "angle_from_the_leaving_atom": 107}, {"atoms": "Si2–C4", "group": "CH₃", "length_ang": 1.863, "bond_order": 0.84, "charge": -0.91, "angle_from_the_leaving_atom": 108}]}, {"point": "saddle 1", "what": "Between the two ends of its descents, Si2–O10 forms, Si2–O5 breaks and H28 moves from O10 to F8.", "unstable_mode_per_cm": "122i", "that_mode_mostly_changes": ["Si2–O5"], "free_energy_at_25_C_kJ_per_mol": {"ωB97M-V": 131.6, "PBE0-D3(BJ)": 133.0, "r²SCAN-D4": 127.0, "LC-ωPBE-D3(BJ)": 138.3, "ωB97M-V in C-PCM": 125.3}, "energy_without_thermal_terms_by_ωB97M-V_kJ_per_mol": 53.6, "centre": "Si2", "centre's_charge": 1.52, "centre's_neighbours": [{"atoms": "Si2–O5", "group": "O(Si), which leaves", "length_ang": 2.293, "bond_order": 0.22, "charge": -1.02, "hydrogen_bonds_accepted": 2}, {"atoms": "Si2–C1", "group": "CH₃", "length_ang": 1.879, "bond_order": 0.84, "charge": -0.87, "angle_from_the_leaving_atom": 83}, {"atoms": "Si2–C3", "group": "CH₃", "length_ang": 1.878, "bond_order": 0.84, "charge": -0.88, "angle_from_the_leaving_atom": 85}, {"atoms": "Si2–C4", "group": "CH₃", "length_ang": 1.875, "bond_order": 0.84, "charge": -0.89, "angle_from_the_leaving_atom": 87}, {"atoms": "Si2–O10", "group": "OH", "length_ang": 1.817, "bond_order": 0.52, "charge": -0.83, "hydrogen_bonds_accepted": 1, "angle_from_the_leaving_atom": 176}], "other_changing_bonds": [{"atoms": "F8–H28", "length_ang": 1.038, "bond_order": 0.52}, {"atoms": "O10–H28", "length_ang": 1.356, "bond_order": 0.3}]}, {"point": "the products' complex", "molecules": "SiC₃H₁₀O + SiH₄O + F⁻ + 3 H₂O", "free_energy_at_25_C_kJ_per_mol": {"ωB97M-V": 52.8, "PBE0-D3(BJ)": 47.6, "r²SCAN-D4": 44.0, "LC-ωPBE-D3(BJ)": 56.2, "ωB97M-V in C-PCM": 48.2}, "energy_without_thermal_terms_by_ωB97M-V_kJ_per_mol": -23.9, "centre": "Si2", "centre's_charge": 1.59, "centre's_neighbours": [{"atoms": "Si2–O5", "group": "OH(Si), which leaves", "length_ang": 3.86, "bond_order": 0, "charge": -0.92, "hydrogen_bonds_accepted": 1}, {"atoms": "Si2–C1", "group": "CH₃", "length_ang": 1.867, "bond_order": 0.82, "charge": -0.92}, {"atoms": "Si2–C3", "group": "CH₃", "length_ang": 1.866, "bond_order": 0.82, "charge": -0.92}, {"atoms": "Si2–C4", "group": "CH₃", "length_ang": 1.862, "bond_order": 0.84, "charge": -0.91}, {"atoms": "Si2–O7", "group": "OH", "length_ang": 1.681, "bond_order": 0.72, "charge": -0.87, "hydrogen_bonds_accepted": 2}]}], "barrier": {"at_25_C_kJ_per_mol": {"ωB97M-V": 131.6, "PBE0-D3(BJ)": 133.0, "r²SCAN-D4": 127.0, "LC-ωPBE-D3(BJ)": 138.3, "ωB97M-V in C-PCM": 125.3}, "range_over_the_methods_kJ_per_mol": 13.0, "that_range_as_percent_of_ωB97M-V's_barrier": 10, "by_ωB97M-V_it_runs": "from the separate reactants to saddle 1", "its_parts_by_ωB97M-V_kJ_per_mol": {"energy_in_a_vacuum": -2.1, "the_continuum": 55.7, "zero_point_energy": 10.3, "thermal_enthalpy": -7.5, "minus_T_times_entropy": 75.2}, "the_same_rise_by_the_structures'_B3LYP-D4_kJ_per_mol": 141.6}, "rates": [{"celsius": 25, "barrier_by_ωB97M-V_kJ_per_mol": 131.6, "log10_of_the_rate_per_second_with_1_mol_per_L_of_etchant": {"ωB97M-V": -10.3, "PBE0-D3(BJ)": -10.5, "r²SCAN-D4": -9.5, "LC-ωPBE-D3(BJ)": -11.4, "ωB97M-V in C-PCM": -9.2}, "log10_of_the_dilute_rate_constant_from_the_separate_reactants_by_ωB97M-V_L_per_mol_s": -10.3}, {"celsius": 80, "barrier_by_ωB97M-V_kJ_per_mol": 144.8, "log10_of_the_rate_per_second_with_1_mol_per_L_of_etchant": {"ωB97M-V": -8.6, "PBE0-D3(BJ)": -8.8, "r²SCAN-D4": -7.9, "LC-ωPBE-D3(BJ)": -9.5, "ωB97M-V in C-PCM": -7.6}}], "net_reaction": {"about": "That bond's reaction with the neutral reagent, between separate molecules in the continuum with no explicit water, each at 1 mol/L but for water, which is pure. Against eight measured equilibria, ωB97M-V's net reactions are 28 kJ/mol (109%) too favourable for the four in which HF replaces a borate's OH, and 6 (47%) off on average for the rest.", "smiles": "C[Si](C)(C)O[SiH3] + O >> C[Si](C)(C)O + O[SiH3]", "free_energy_at_25_C_kJ_per_mol": {"ωB97M-V": 7.7, "PBE0-D3(BJ)": 8.8, "r²SCAN-D4": 7.4, "LC-ωPBE-D3(BJ)": 10.3, "CCSD(T)": 9.7, "ωB97M-V in C-PCM": 8.1}, "energy_without_thermal_terms_by_ωB97M-V_kJ_per_mol": 21.9}, "other_saddles_or_held_points": {"about": "These are the structures' own B3LYP-D4 energies, with no thermal terms, above the reactants' complex. None is on the paths above.", "list": [{"between": ["the products' complex", "an adduct"], "is_a_saddle": true, "energy_kJ_per_mol": 108.3, "changing_bonds_ang": ["Si–O 2.30"]}, {"between": ["the reactants' complex", "an adduct"], "is_a_saddle": true, "energy_kJ_per_mol": 109.8, "changing_bonds_ang": ["Si–O 2.13", "O–H 1.35", "F–H 1.10", "O–H 1.11", "O–H 1.26"]}]}, "starts_in_the_search": 10036, "series": ["Si–OSiH₃, with OH or CH₃ on the centre, in which what changes is the number of CH₃ groups on the centre", "Si–OSiH₃, with F or CH₃ on the centre, in which what changes is the number of CH₃ groups on the centre", "Si–OSiH₃, with OSiH₃ or CH₃ on the centre, in which what changes is the number of CH₃ groups on the centre", "Si(CH₃)₂R–OSiH₃, in which what changes is the group R on the centre", "Si(CH₃)₃–OSiH₃ with each etchant"], "structures_ang": {"the separate cluster": ["C 0.764 1.252 1.228", "Si 0.421 -0.185 0.090", "C 1.201 -1.754 0.718", "C 0.972 0.202 -1.650", "O -1.230 -0.450 0.065", "Si -2.669 0.259 -0.264", "H 1.847 1.455 1.278", "H 0.409 1.042 2.251", "H 0.264 2.168 0.873", "H 2.298 -1.651 0.758", "H 0.963 -2.605 0.058", "H 0.844 -1.995 1.733", "H 0.472 1.108 -2.032", "H 0.740 -0.631 -2.334", "H 2.061 0.376 -1.682", "H -2.909 1.408 0.646", "H -3.740 -0.747 -0.069", "H -2.708 0.747 -1.667"], "the reactants' complex": ["C 0.723 -1.508 -0.726", "Si 1.515 -0.160 0.279", "C 2.097 1.253 -0.784", "C 2.892 -0.815 1.349", "O 0.312 0.451 1.305", "Si 0.320 1.244 2.759", "O -2.082 -1.319 1.465", "F -3.528 -0.230 -0.432", "O -1.145 0.963 -3.095", "O -1.730 1.662 -0.434", "O -2.728 -1.329 -2.620", "H 0.393 -2.342 -0.086", "H -0.148 -1.131 -1.283", "H 1.449 -1.904 -1.456", "H 2.509 2.066 -0.165", "H 2.888 0.914 -1.474", "H 1.270 1.662 -1.387", "H 3.693 -1.235 0.718", "H 2.532 -1.613 2.018", "H 3.337 -0.018 1.968", "H -1.026 1.824 2.958", "H 1.340 2.322 2.748", "H 0.626 0.294 3.855", "H -1.254 -0.815 1.387", "H -2.662 -0.933 0.755", "H -1.650 0.121 -3.062", "H -1.250 1.307 -2.179", "H -2.452 0.974 -0.414", "H -1.038 1.297 0.147", "H -2.144 -2.057 -2.361", "H -3.058 -0.942 -1.754"], "saddle 1": ["C -1.339 -0.229 -1.800", "Si -0.797 0.894 -0.394", "C -1.792 1.050 1.192", "C 0.977 1.498 -0.354", "O -0.019 -1.067 0.504", "Si -0.924 -2.379 0.782", "O 1.457 -0.340 2.582", "F -0.909 3.059 -3.388", "O 3.743 -1.177 1.180", "O -1.497 2.381 -1.169", "O 2.069 -1.690 -1.021", "H -2.165 -0.883 -1.476", "H -0.515 -0.878 -2.128", "H -1.694 0.349 -2.667", "H -2.795 0.615 1.051", "H -1.931 2.114 1.447", "H -1.320 0.547 2.046", "H 1.348 1.601 -1.389", "H 1.669 0.850 0.195", "H 1.007 2.503 0.099", "H -0.512 -3.073 2.042", "H -0.815 -3.392 -0.311", "H -2.378 -2.074 0.927", "H 0.861 -0.611 1.818", "H 1.206 -0.920 3.316", "H 3.264 -1.378 0.345", "H 3.020 -0.874 1.774", "H -1.158 2.762 -2.425", "H -1.478 3.168 -0.603", "H 1.262 -1.428 -0.483", "H 2.155 -0.999 -1.694"], "the products' complex": ["C -0.796 1.909 1.752", "Si 0.048 1.996 0.089", "C 1.773 2.685 0.267", "C -0.953 2.966 -1.146", "O 1.160 -1.615 0.874", "Si 0.310 -2.161 2.180", "O 0.136 0.442 -0.544", "F 1.339 -3.056 -1.139", "O -1.203 -3.590 -1.235", "O -2.220 -0.975 -1.130", "O 1.226 -0.931 -2.765", "H -0.900 2.915 2.193", "H -1.803 1.469 1.662", "H -0.214 1.292 2.457", "H 1.743 3.710 0.675", "H 2.290 2.720 -0.706", "H 2.376 2.066 0.953", "H -0.462 2.973 -2.133", "H -1.959 2.532 -1.266", "H -1.069 4.011 -0.816", "H 0.652 -3.577 2.476", "H -1.156 -2.066 1.952", "H 0.670 -1.306 3.335", "H 1.261 -2.235 0.060", "H 0.549 -0.258 0.022", "H -1.414 -4.088 -0.431", "H -0.218 -3.439 -1.196", "H -1.422 -0.439 -0.934", "H -1.889 -1.901 -1.153", "H 0.845 -0.294 -2.126", "H 1.302 -1.756 -2.226"]}, "run_times": ["search by a learned potential (OrbMol-v2) plus a model of solvation (31 atoms): 960 s on 32 vCPUs (AMD EPYC).", "convergence of saddles, with the descents to their ends, by B3LYP-D4 in C-PCM water, in PySCF, 3 runs (31 atoms): 777 to 832 s each on 8 vCPUs (AMD EPYC).", "relaxation of the lowest candidates by B3LYP-D4 in C-PCM water, in PySCF, 2 runs (31 atoms): 408 to 501 s each on 8 vCPUs (AMD EPYC, Intel Xeon).", "vibrations by B3LYP-D4 in C-PCM water, in PySCF, 3 runs (31 atoms): 604 to 650 s each on 32 vCPUs (AMD EPYC, Intel Xeon).", "search by a learned potential (OrbMol-v2) plus a model of solvation, 3 runs (13 to 18 atoms): 20 to 417 s each on 16 vCPUs (AMD EPYC, Intel Xeon).", "relaxation of the lowest candidates by B3LYP-D4 in C-PCM water, in PySCF, 5 runs (3 to 18 atoms): 17 to 288 s each on 4 vCPUs (AMD EPYC).", "vibrations by B3LYP-D4 in C-PCM water, in PySCF (18 atoms): 165 s on 16 vCPUs (AMD EPYC).", "vibrations by B3LYP-D4 in C-PCM water, in PySCF, 4 runs (3 to 15 atoms): 7 to 264 s each on 4 vCPUs (AMD EPYC).", "search by a learned potential (OrbMol-v2) plus a model of solvation, 2 runs (3 to 6 atoms): 10 to 18 s each on 4 vCPUs (AMD EPYC).", "def2-TZVPD single points in PySCF, in four functionals in SMD water, and in ωB97M-V also in C-PCM and a vacuum, 8 runs (3 to 31 atoms): 18 to 1,384 s each on 4 vCPUs (AMD EPYC, Intel Xeon)."]}